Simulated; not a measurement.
{"formula": "NiAu2GaO6", "space_group": "C2/c", "property": "band gap and magnetic moments under pressure", "method": {"name": "r²SCAN+U (U = 2.4 eV on Ni), from cells of slightly less and more volume with the shape and atoms relaxed, at 0 K", "program": "dft", "known_error": "In our tests of r²SCAN on nine mostly stiff crystals without moments, the gap's dE/d ln V was on average 1.0 eV from the measured one and its dE/dP 7 meV per GPa, though a soft crystal's error per GPa can be many times that, and those tests say nothing of a magnet's slopes."}, "notes": ["The slopes leave out spin–orbit coupling, which can change them.", "The remaining notes are on the crystal's structure and ground state.", "In our tests on oxides, the gap in r²SCAN with a U missed measured ones by 0.5 eV on average, and was about as often too wide as too narrow.", "r²SCAN+U can choose the wrong magnetic order, or give one to a crystal that really has none."], "values": {"gap_slope_with_pressure_meV_per_GPa": 27.9, "gap_slope_with_log_volume_eV": -4.03, "least_direct_gap_slope_with_log_volume_eV": -4.01, "log_moment_slope_with_log_volume": 1.32, "hydrostatic_bulk_modulus_GPa": 144}, "structure": {"cell": {"a": 11.226, "b": 7.268, "c": 5.643, "beta": 102}, "sites": [["Ni", "4e", 0, 0.112, 0.25], ["Au", "8f", 0.2418, 0.3628, 0.2415], ["Ga", "4e", 0, 0.7031, 0.25], ["O", "8f", 0.0715, 0.2965, 0.0991], ["O", "8f", 0.0857, 0.0778, 0.6281], ["O", "8f", 0.169, 0.3843, 0.7152]], "relaxed_in": "r²SCAN+U (U = 2.4 eV on Ni)", "starting_structure": "a calculated one from the Alexandria database"}, "ground_state": {"method": "r²SCAN+U", "program": "dft", "energy_above_hull_meV_per_atom": 113, "band_gap_eV": 0.92, "band_gap_with_spin_orbit_eV": 0.87, "magnetic_order": "antiferromagnetic"}, "notes_on_the_results": {"notes": ["With 2% less and more volume (steps of 0.02 in ln V), and the shape and atoms relaxed, in the same magnetic order, the pressure changes by +3.05 and −2.72 GPa, which is a bulk modulus of 144 GPa. Each 1% of volume changes a by 0.17%, b by 0.27% and c by 0.62%, and the angles too.", "The r²SCAN+U gap changes by +80 meV when squeezed and by −81 meV when stretched, so dE/d ln V is −4.03 eV and dE/dP is 27.9 meV per GPa.", "The gap stays direct, so the least direct gap has nearly the same slope.", "The integral of the spin density's size, which is 0.14 μB per atom, changes by −2.56% when squeezed and by +2.70% when stretched, so d ln m/d ln V is 1.32."]}, "run_times": {"this_property": ["r²SCAN+U relaxation in a fixed cell, 7 runs (40 atoms, 105 k-points, spin-polarised): from 55 s (2 steps) to 3.3 min (5 steps) on 16 vCPUs (Intel Xeon), summing to 16 min.", "r²SCAN+U single point with band energies, 3 runs (40 atoms, 105 k-points, spin-polarised): from 66 s (bands at 30 k-points) to 92 s (bands at 36 k-points) on 16 vCPUs (Intel Xeon), summing to 4.0 min.", "Together these used 5.4 vCPU-hours."]}}